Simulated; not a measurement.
{"formula": "Cd4Te3Se", "space_group": "P-43m", "property": "infrared spectrum", "method": {"name": "r²SCAN+rVV10, from the harmonic vibrations at Γ and the Born charges, with the response to a field in r²SCAN", "program": "dft", "known_error": "In our tests of r²SCAN on 200 measured infrared and Raman lines of 41 crystals, half of the frequencies were within 1.6% and nine in ten within 7%, soft ones worst, but no intensity was compared with a measurement."}, "notes": ["By symmetry, the optical modes are A1 + E, seen in Raman spectra alone; 4T2, seen in both Raman and infrared spectra; and 2T1, seen in neither.", "The lines are at their harmonic, transverse frequencies. Stability away from Γ wasn't calculated. Intensities are areas, averaged over directions and for a mole of the formula as it's written. A relative one has the largest as 100, and is null where symmetry forbids the line. Only the main shares of the kinetic energy are given. A line with no motion named may still stretch bonds.", "The values leave out spin–orbit coupling.", "The remaining notes are on the crystal's structure and ground state.", "Without spin–orbit coupling, a narrow gap in r²SCAN+rVV10 of a compound of Sb, Te, Hg or Tl can be too wide as well as too narrow.", "With spin–orbit coupling a gap in r²SCAN+rVV10 is usually too narrow, so it needn't be nearer the real one than the gap without."], "values": {"infrared_active_lines": 4, "strongest_line_cm-1": 144, "its_intensity_km_per_mol": 722, "total_intensity_km_per_mol": 1070, "highest_polar_longitudinal_frequency_cm-1": 182, "lines": [{"frequency_cm-1": 34, "symmetry": "T2", "relative_intensity": 0, "raman_active": true, "kinetic_energy": "Cd 66%, Te 22%"}, {"frequency_cm-1": 34, "symmetry": "T1", "relative_intensity": null, "raman_active": false, "kinetic_energy": "Cd 61%, Te 39%"}, {"frequency_cm-1": 132, "symmetry": "E", "relative_intensity": null, "raman_active": true, "kinetic_energy": "Cd 100%", "motion": "stretches Cd–Te"}, {"frequency_cm-1": 132, "symmetry": "A1", "relative_intensity": null, "raman_active": true, "kinetic_energy": "Cd 100%"}, {"frequency_cm-1": 138, "symmetry": "T2", "relative_intensity": 15, "raman_active": true, "kinetic_energy": "Te 84%", "motion": "stretches Cd–Te"}, {"frequency_cm-1": 144, "symmetry": "T2", "relative_intensity": 100, "raman_active": true, "kinetic_energy": "Cd 48%, Te 48%", "motion": "stretches Cd–Te"}, {"frequency_cm-1": 151, "symmetry": "T1", "relative_intensity": null, "raman_active": false, "kinetic_energy": "Te 61%, Cd 39%", "motion": "stretches Cd–Te"}, {"frequency_cm-1": 168, "symmetry": "T2", "relative_intensity": 33, "raman_active": true, "kinetic_energy": "Se 70%, Cd 26%", "motion": "stretches Cd–Se"}]}, "structure": {"cell": {"a": 6.414}, "sites": [["Cd", "4e", 0.2409, 0.2409, 0.2409], ["Te", "3c", 0, 0.5, 0.5], ["Se", "1a", 0, 0, 0]], "relaxed_in": "r²SCAN+rVV10", "starting_structure": "an ordered model of a disordered alloy, made by putting other elements into a structure from the Materials Project or the Crystallography Open Database and relaxing it with the learned potential PET-OMat"}, "ground_state": {"method": "r²SCAN+rVV10", "program": "dft", "energy_above_hull_meV_per_atom": 11, "magnetic_order": "none"}, "notes_on_the_results": {"notes": ["The Born charges, as means over directions and each element's atoms, are 2.23 for Cd, −2.14 for Te and −2.51 for Se. A flat surface's strongest phonon polariton, at which the permittivity is −1, lies at 179 cm⁻¹."]}, "run_times": {"this_property": ["r²SCAN+rVV10 finite-difference Γ-point phonons with their ground state (8 atoms, 5×5×5 k-mesh): 41 s on 16 vCPUs (AMD EPYC).", "r²SCAN DFPT permittivity and Born charges with their ground state (8 atoms, 5×5×5 k-mesh, 7×7×7 k-mesh for the density and further k-points of its own for the field's response): 41 s on 16 vCPUs (AMD EPYC).", "Together these used 22 vCPU-minutes."]}}